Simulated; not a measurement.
{"formula": "K2MgPuO6", "space_group": "Fm-3m", "property": "refractive index and optical absorption", "method": {"name": "r²SCAN by independent particles, moved to HSE06's gap, without excitons, local fields, phonons or spin–orbit coupling", "program": "dft", "known_error": "In our tests on 54 crystals with direct gaps over 1.2 eV, it missed the refractive index measured below the gap by 3% on average, while Abbe numbers were about a quarter too high, and absorption near the edge was often only half the measured."}, "notes": ["The onsets share the error of HSE06's gap. In our three tests on gaps that end in an empty f level, HSE06 without spin–orbit coupling lay 0 to 1.1 eV above the measured optical gap.", "Coordinates of k are in the reciprocal axes of the conventional cell.", "The remaining notes are on the crystal's structure and ground state.", "The ground state's two gaps alone don't show whether spin–orbit coupling has inverted the bands.", "Where empty 5f levels set the gap, that in r²SCAN can be far narrower than a hybrid functional's, and we haven't tested it against measurement.", "With spin–orbit coupling a gap in r²SCAN is usually too narrow, unless the bands are inverted, so it needn't be nearer the real one than the gap without."], "caution": "Some of these results are doubtful; see the notes after them.", "values": {"refractive_index_at_long_wavelengths": 2.17, "electronic_permittivity": 4.73, "refractive_index_at_589_nm": 2.36, "abbe_number": null, "onset_of_direct_absorption_at_1_per_μm_eV": 2.21, "onset_above_band_gap_eV": 0.0, "onset_of_direct_absorption_at_10_per_μm_eV": 3.24, "direct_absorption_at_589_nm_per_μm": 0, "efficiency_of_an_ideal_solar_cell_0.5_μm_thick_by_direct_absorption_percent": 5.3}, "structure": {"cell": {"a": 8.157}, "sites": [["K", "8c", 0.25, 0.25, 0.25], ["Mg", "4a", 0, 0, 0], ["Pu", "4b", 0.5, 0.5, 0.5], ["O", "24e", 0.2591, 0, 0]], "relaxed_in": "r²SCAN", "starting_structure": "a calculated one from the Alexandria database"}, "ground_state": {"method": "r²SCAN", "program": "dft", "energy_above_hull_meV_per_atom": 99, "magnetic_order": "none"}, "notes_on_the_results": {"notes": ["Every transition is moved up by 1.69 eV, which makes the least direct gap 2.21 eV, as in HSE06. That is also its band gap.", "The transition across r²SCAN's least direct gap, at a point near k = (0.71, 0.71, 0), is forbidden or nearly so: its Kane energy 2|p|²/m is under 0.01 eV. No transition at that point up to 3.0 eV higher has a mean Kane energy of 1 eV.", "Up to 9 eV, the mean ε₂, smoothed by 0.1 eV, has 5 peaks, of which the lowest in energy and the most prominent are 9.3 at 3.4 eV, 5.6 at 5.9 eV, 5.9 at 6.8 eV and 4.5 at 8.5 eV.", "The index rises by 0.1725 from 656 to 486 nm, for an Abbe number of 7.9, which doesn't count, since the crystal absorbs at or near those wavelengths.", "Sunlight (AM1.5G) offers 10.5 mA/cm² above the band gap of 2.21 eV, of which a film 500 nm thick on a mirror, with no reflection at its front, absorbs 3.1. With only the radiative loss of a perfect absorber with that gap, a film's efficiency would be 5.3%. That is as uncertain as the absorption near the edge.", "The shift exceeds the gap that it corrects, so the strength of the absorption near the edge is uncertain. If p, d or f levels of Pu form a band edge, spin–orbit coupling mixes them, which can brighten a weak or forbidden transition, though not one that parity forbids. r²SCAN misplaces the f levels of Pu, so the transitions from or to them are unreliable.", "Spin–orbit coupling, which is left out, narrows the least direct gap by 0.35 eV, and may move the onsets by as much. The absorption at 589 nm could then be much stronger. A solar cell's efficiency could be far from this one."]}, "run_times": {"this_property": ["HSE06 single point with band energies (10 atoms, 5×5×5 k-mesh, bands at 4 k-points): 50 s on 16 vCPUs (Intel Xeon).", "r²SCAN single point with independent-particle optics, 2 runs (10 atoms, 6×6×6 k-mesh): 13 s (1 k-point for the optics, 26 empty bands) and 1.8 min (42 empty bands, k·p interpolation between the k-points) on 4 vCPUs (Intel Xeon).", "Together these used 21 vCPU-minutes."]}}